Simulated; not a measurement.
{"property": "adsorption energy", "adsorbate": "AlMe2Cl", "adsorbate_name": "chlorodimethylaluminium", "adsorbate_formula": "C2H6AlCl", "surface": "bare rutile TiO₂(110)", "series": ["Adsorption of the methylaluminium chlorides on bare rutile TiO₂(110), changing the number of Cl", "Adsorption of compounds of Al on bare rutile TiO₂(110), changing the ligands", "Adsorption of AlMe2Cl on the bare (110) faces of rutile oxides, changing the metal", "Adsorption of AlMe2Cl on bare TiO₂ and SrTiO₃, changing the form and face", "Adsorption of AlMe2Cl on rutile TiO₂(110), changing how the surface is ended"], "definition": "The energy of the slab with one adsorbate, less those of the relaxed clean slab and the free adsorbate, so that a negative one means binding. It has no zero-point, thermal or spin–orbit term.", "method": "Plane-wave PAW DFT, with a dipole correction and Gaussian smearing of 0.01 eV, extrapolated to none. r²SCAN+rVV10 relaxed the slabs at a cutoff of 570 eV with a shifted 2×2 mesh. rev-vdW-DF2, RPBE-D3, HSE06-D3 and ωB97M-V are self-consistent single points on those structures, at 510 eV (570 for ωB97M-V). D3 is the dftd3 library's, with zero damping for RPBE and Becke–Johnson damping for HSE06. The free adsorbate is in a box, at Γ, relaxed from a conformer that the learned potential OrbMol chose. The DFT code's cutoffs are the middle of a smooth edge, and its single points have its search for lower electronic states. The slab's runs have no spin, and that with the adsorbate was tested for a magnetic state.", "slab": "The slab was cut from the bulk crystal, with 3 trilayers, of which the lowest is held. Its back has split water, which stands in for the crystal below. Its cell has 78 O, 12 H and 36 Ti, and one adsorbate on one side, which is 0.87 per nm².", "search": "The learned potential PET-MAD with D3 and another learned potential proposed poses from 240 starts and 48 further moves. DFT took a few steps in 10 trials, and went on to relax 4. The search was for the whole molecule, and didn't look for its reactions, whose products may lie much lower. Starts were put in contact, so a barrier may lie between the gas and a structure here.", "known_errors": "Against 25 measured energies of small molecules on bare MgO, TiO₂ and ZnO, r²SCAN+rVV10 passed our check. It missed them by 0.12 eV on average (20% of their mean), always binding too strongly, and changes between like cases by 0.08 eV (23%). The other methods' errors in the energies were 9% in rev-vdW-DF2, 17% in RPBE-D3, 24% in HSE06-D3 and 19% in ωB97M-V. None of those adsorbates had Al or Cl, so this case counts as unchecked. In 76 adsorptions of molecules on silicon and, less often, its oxide and nitride, mostly weak ones, the mean differences from our values corrected to CCSD(T) were 8% (0.05 eV) for r²SCAN+rVV10, 10% for rev-vdW-DF2, 12% for ωB97M-V, 15% for RPBE-D3 and 17% for HSE06-D3. In 70 random cases, two searches that were at least as thorough as this one differed by over 0.05 eV in five (by up to 1.2 eV, or about 50%), and in a sixth only one of them found a minimum with the molecule whole. So a lower structure is missed in a few per cent or more. In 25 cases, 1.3 to 2 times the area moved the energy by 0.02 eV on average (1%), and 0.19 at most. In 27 cases on nine crystalline faces, a slab half as thick again moved it by 0.01 eV on average (1%) and 0.08 at most, but on rutile TiO₂(110) the thickness moved it by up to 0.3 eV (12%).", "notes": ["Binding on this face swings with the number of layers. On the bare slab, split water is bound about 0.1 eV (8%) more strongly than the mean for six and seven layers, and NH₃ within 2% of it. The slab's highest filled level lies in its lower half, about 0.3 eV inside the upper half's gap.", "The energies count from a single molecule, but its vapour can be largely dimers or larger clusters, from which it would bind less strongly."], "adsorption_energy_eV": {"r²SCAN+rVV10": -2.1, "rev-vdW-DF2": -1.81, "RPBE-D3": -1.73, "HSE06-D3": -2.27, "ωB97M-V": -2.12}, "agreement": "The 5 functionals agree on the sign. They span 0.54 eV, or 26% of r²SCAN+rVV10's value.", "the_same_from_half_of_[AlMe2Cl]2_eV": {"r²SCAN+rVV10": -1.38, "rev-vdW-DF2": -1.17, "RPBE-D3": -1.16, "HSE06-D3": -1.57, "ωB97M-V": -1.43}, "log10_of_the_desorption_rate_per_s": {"about": "Only an estimate, which takes the binding energy for the barrier. Its prefactor of 1e16 per second is assumed, and could be off by two or three powers of ten. Each 0.1 eV of error in the energy is about another, and r²SCAN+rVV10 mostly binds too strongly, so the true rate is probably higher, and may lie outside the range. A reaction may come first.", "150 °C": {"r²SCAN+rVV10": -9, "range_over_the_functionals": [-11, -5]}, "300 °C": {"r²SCAN+rVV10": -2, "range_over_the_functionals": [-4, 1]}}, "in_r²SCAN+rVV10": {"geometry": {"about": "A bond here is a distance within 0.4 Å of the sum of two covalent radii, or 0.3 Å with H.", "binding": "Its Cl is bonded to 1 Ti of the surface; its Al is bonded to 1 O of the surface.", "bonds_to_the_surface": {"adsorbate Cl (which had bonds to 1 Al) to surface Ti (which had bonds to 5 O)": {"ang": [2.46], "bond_index_ICOBI": [0.48]}, "adsorbate Al (which had bonds to 2 C and 1 Cl) to surface O (which had bonds to 2 Ti)": {"ang": [1.85], "bond_index_ICOBI": [0.53]}}, "height_of_its_lowest_Cl_over_the_outermost_O_ang": 1.22, "its_most_changed_bonds_free_and_adsorbed_ang": {"Al–Cl": [[2.112, 2.357]], "Al–C": [[1.937, 1.948], [1.937, 1.948]]}, "angles_free_and_adsorbed_deg": {"at its bonded Al": [[116.4, 116.5, 127.1], [104.6, 104.8, 120.1]]}, "largest_move_in_the_slab_but_for_H_ang": {"Ti": 0.19}, "shortest_distance_to_its_periodic_images_ang": 6.52}, "parts_of_the_energy_eV": {"straining_the_slab": 0.85, "straining_the_adsorbate": 0.96, "joining_the_two_in_those_shapes": -3.91}, "rVV10's_term_within_the_whole_eV": -0.4, "bader_charges_e": {"net_on_the_adsorbate's_atoms": 0.16, "at_its_closest_bonds_before_and_after": {"adsorbate Cl (which had bonds to 1 Al)": [-0.85, -0.74], "surface Ti (which had bonds to 5 O)": [2.33, 2.35], "adsorbate Al (which had bonds to 2 C and 1 Cl)": [2.36, 2.42], "surface O (which had bonds to 2 Ti)": [-1.04, -1.36]}}, "dipole_of_the_free_adsorbate_debye": 2.09, "shift_of_the_vacuum_level_on_adsorption_eV": 0.33, "other_relaxed_structures": [{"binding": "Its Cl is bonded to 1 Ti of the surface; its Al is bonded to 2 O of the surface; 1 of its C is bonded to 1 Ti of the surface.", "closest_bonds": ["adsorbate Cl (which had bonds to 1 Al) to surface Ti (which had bonds to 5 O), 2.37 Å", "adsorbate Al (which had bonds to 2 C and 1 Cl) to surface O (which had bonds to 2 Ti), 1.91 Å"], "energy_from_the_same_zero_eV": -1.95}, {"binding": "It is split into CH3AlCl (bonded to the surface's O and Ti) and CH3 (bonded to the surface's Ti). Within the adsorbate 1 Al–C bond opened. Within the slab 1 Ti–O bond opened.", "energy_from_the_same_zero_eV": -2.09}], "structure": {"about": "In Å, from the slab's nearest atom, with z along the outward normal.", "cell_ang": [[10.972, 0.0, 0.0], [3.312, 10.46, 0.0], [0.0, 0.0, 31.0]], "adsorbate": ["Al -0.41 0.55 1.71", "C 1.12 1.31 2.65", "H 0.85 1.48 3.69", "H 1.48 2.26 2.24", "H 1.98 0.63 2.65", "C -1.61 -0.67 2.64", "H -1.24 -1.69 2.65", "H -2.62 -0.71 2.22", "H -1.70 -0.35 3.68", "Cl -1.76 2.41 1.16"], "nearest_atoms_of_the_slab": ["O 0.00 0.00 0.00", "Ti -1.84 2.51 -1.29", "O -2.31 -1.83 -0.09", "O 2.44 1.65 -0.09", "O 0.11 2.41 -1.27", "O -2.33 0.63 -1.27", "O -1.37 4.40 -1.21", "O -3.78 2.63 -1.21", "Ti -1.16 -1.01 -1.19", "Ti 1.31 0.80 -1.18", "O -3.75 5.13 -0.05"]}}, "orbital_levels_from_the_vacuum_eV": {"about": "A thin slab's edges differ from a thick crystal's, and may be those of either face. An empty level within 1.2 eV of the vacuum is left out.", "r²SCAN+rVV10": {"clean_slab_over_the_whole_zone": {"highest_filled": -7.53, "lowest_empty": -5.3}, "free_adsorbate": {"highest_filled": -6.88}, "clean_slab_on_the_mesh": {"highest_filled": -7.59, "lowest_empty": -5.22}, "with_the_adsorbate_on_the_mesh": {"highest_filled": -6.61, "lowest_empty": -5.52, "shares_of_those_on_the_adsorbate": [0.97, 0.0]}}, "HSE06": {"clean_slab_over_the_whole_zone": {"highest_filled": -8.26, "lowest_empty": -4.88}, "free_adsorbate": {"highest_filled": -7.51}, "clean_slab_on_the_mesh": {"highest_filled": -8.33, "lowest_empty": -4.82}, "with_the_adsorbate_on_the_mesh": {"highest_filled": -7.2, "lowest_empty": -5.13, "shares_of_those_on_the_adsorbate": [0.97, 0.0]}}}, "runs_below": "They are those on the slab with its adsorbate, and any that ran out of memory. The references' had like inputs, and are left out with their warnings. The first steps were stopped after six on purpose, which the DFT code can call a failure.", "run_times": ["relaxations with a learned potential, and not DFT (136 atoms): 45 s on one shared H100.", "search for poses with the learned potential PET-MAD-S 1.6.0 and D3 (136 atoms): 1,415 s on 16 vCPUs (AMD EPYC).", "r²SCAN+rVV10 first steps from several poses in the DFT code, 3 runs (136 atoms): 796 to 1,249 s each on 8 vCPUs (AMD EPYC).", "r²SCAN+rVV10 relaxation, 4 runs (136 atoms): 283 to 888 s each on 8 vCPUs (AMD EPYC).", "r²SCAN+rVV10 single point, 3 runs (136 atoms): 308 to 523 s each on 16 vCPUs (AMD EPYC).", "rev-vdW-DF2 and RPBE single points (136 atoms): 103 s on 8 vCPUs (AMD EPYC).", "HSE06 single point (136 atoms): 29 s on one H200.", "ωB97M-V single point (136 atoms): 75 s on one H200.", "run in the DFT code that needed more memory: 62 s on 8 vCPUs (AMD EPYC)."]}